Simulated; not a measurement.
{"material": "amorphous Ge₂₃Se₅₈Te₁₉", "family": "infrared chalcogenide glasses", "design": {"base": "Se", "second": "Ge", "second_percent": 23, "third": "Te", "third_percent": 19, "fourth": null, "fourth_percent": 0}, "nominal_atomic_percent": {"Ge": 23.0, "Se": 58.0, "Te": 19.0}, "method": "One cell of this glass, which learned potentials quenched from the melt and DFT then relaxed. One cell's values scatter about the glass's. The melts were cooled under a load, which was chosen to bring six trial glasses near their measured densities. So fast a quench leaves more disorder than a real glass has, and the composition may really crystallise or unmix. VASP then calculated the cells in r²SCAN+rVV10 at one k-point, without spin. A cell counts as relaxed if no force is over 0.15 eV/Å. A learned potential proposes how the ions follow a strain or a field, and directions in which it slides are pinned. That can leave one cell's modulus a fifth too high. The moduli are Voigt's averages, an upper bound. Neighbours are counted within 0.4 Å of the sum of their covalent radii but not across four-membered rings, and their means are over the atoms. The mean bond length averages each kind of bond's median. The formation energy is from the elements' crystals and molecules, whose runs had their own cutoff and k-meshes, with no correction. The electrons' responses are plain r²SCAN's. The spectrum is of independent electrons on a finer mesh, with the empty bands raised by HSE06's shift. Tauc's line is fitted where α is 100,000 to 400,000 per cm. The index is at 1550 nm, from that spectrum alone. The index leaves out the defects' absorption, below the Tauc gap or under 0.25 eV in r²SCAN. A nearly gapless cell's index can be a fifth from the others'.", "check_against_measurements": {"summary": "Against measurements on chalcogenide films and glasses, this method's mean error, and its root-mean-square error in a change, were: density 3% low and 4% (32 cases, and 1 with no value); Young's modulus 14% low and 20% (32 cases); index 7% high and 11% (18 cases); dielectric constant κ 4% high and 24% (8 cases, and 2 with no value); Tauc gap 22% low and 29% (27 cases). Over amorphous materials of all sorts, they were 1% high and 2% for 50 bond lengths, and 1% high and 13% for 53 coordination numbers. Between like materials the Tauc gap did no better than predicting no change. There were too few cases to judge dielectric constant κ. No formation energy or thermal conductivity was compared.", "properties": {"density": {"bar": "met", "least_change_taken_as_resolved": "10%"}, "Young's modulus": {"bar": "missed, with an error in a change of 20%, against a bar of 13% and 44% for predicting no change", "least_change_taken_as_resolved": "22%"}, "refractive index": {"bar": "missed, with an error in a change of 11%, against a bar of 3.5% and 22% for predicting no change", "least_change_taken_as_resolved": "13%"}, "mean bond length": {"bar": "missed, with an error in a change of 2.7% among films, against a bar of 2% and 22% for predicting no change", "least_change_taken_as_resolved": "4%"}, "mean coordination number": {"bar": "missed, with an error in a change of 13% (15% among films), against a bar of 10% and 69% for predicting no change", "least_change_taken_as_resolved": "17%"}}, "failed": {"Tauc gap, between like materials": "an error in a change of 29%, against a bar of 9% and 24% for predicting no change"}}, "atoms_in_the_cell": {"Ge": 23, "Se": 58, "Te": 19}, "density_g_per_cm3": 4.516, "youngs_modulus_gpa": 18.796, "mean_coordination": 2.48, "mean_bond_length_angstrom": 2.445, "formation_energy_ev_per_atom": -0.116, "static_dielectric_constant": 11.266, "refractive_index": 2.872, "tauc_gap_ev": 1.196, "bulk_modulus_gpa": 14.093, "shear_modulus_gpa": 7.355, "electronic_dielectric_constant": 7.954, "hse06_gap_between_levels_at_gamma_ev": 1.426, "failures": [], "structure_from_the_learned_potential": {"cubic_cell_side_angstrom": 14.764, "positions_angstrom": {"Ge": [[14.425, 4.073, 12.586], [10.213, 6.661, 7.844], [13.414, 14.104, 1.58], [3.301, 6.184, 4.048], [12.65, 6.33, 6.029], [13.278, 2.721, 0.291], [4.774, 11.82, 4.649], [12.748, 0.09, 6.872], [8.273, 1.262, 11.21], [6.48, 3.666, 14.545], [9.86, 13.961, 2.666], [7.436, 8.624, 12.715], [1.369, 6.975, 7.078], [10.533, 7.696, 11.192], [0.121, 0.514, 4.788], [6.917, 6.009, 2.929], [4.583, 5.117, 12.614], [11.196, 0.193, 9.481], [7.839, 0.809, 4.438], [2.964, 13.759, 6.298], [5.196, 3.162, 4.629], [1.576, 5.382, 10.646], [7.975, 9.041, 9.16]], "Se": [[12.024, 13.13, 3.242], [5.625, 12.14, 2.465], [1.651, 11.325, 11.483], [0.553, 0.492, 2.466], [8.371, 13.238, 4.39], [4.138, 3.935, 14.642], [12.242, 4.167, 13.478], [10.041, 2.211, 9.947], [0.711, 9.096, 6.19], [9.517, 7.657, 13.314], [6.848, 11.054, 8.551], [0.619, 2.359, 13.975], [4.092, 7.43, 12.978], [10.544, 14.12, 7.315], [5.818, 1.34, 3.266], [5.329, 13.499, 6.233], [8.006, 4.8, 1.225], [7.51, 10.993, 12.706], [9.051, 1.77, 13.391], [1.115, 5.915, 12.93], [7.786, 13.754, 10.786], [10.073, 9.71, 10.025], [12.01, 0.7, 0.247], [5.518, 9.651, 5.199], [12.143, 8.043, 7.564], [12.573, 7.216, 3.783], [10.011, 5.724, 10.007], [10.762, 4.911, 6.333], [1.121, 9.341, 12.711], [1.496, 7.42, 9.442], [3.605, 6.441, 6.418], [11.736, 5.342, 2.706], [14.207, 13.26, 5.853], [1.315, 7.134, 3.231], [13.444, 0.754, 9.026], [14.706, 5.17, 6.456], [4.868, 7.148, 2.508], [9.63, 1.524, 3.013], [6.119, 2.182, 10.781], [4.491, 13.056, 13.902], [14.696, 14.721, 12.288], [2.488, 0.936, 9.38], [13.032, 1.874, 5.326], [2.16, 13.401, 8.522], [3.698, 4.331, 10.549], [2.23, 1.185, 5.683], [8.194, 7.716, 7.199], [8.612, 7.538, 3.617], [12.859, 7.414, 11.449], [6.792, 4.883, 4.979], [7.061, 1.354, 14.535], [2.39, 12.071, 4.714], [14.578, 3.838, 10.244], [5.902, 7.894, 14.396], [8.931, 13.002, 0.66], [6.547, 7.858, 10.644], [3.158, 3.848, 3.621], [6.928, 4.711, 12.429]], "Te": [[10.987, 13.25, 11.393], [4.937, 9.629, 7.649], [13.325, 11.309, 8.889], [1.154, 10.48, 8.382], [14.76, 12.319, 0.146], [4.97, 11.194, 12.249], [2.363, 9.35, 2.108], [3.306, 12.407, 1.32], [8.259, 9.516, 2.048], [13.835, 3.833, 2.554], [13.462, 9.002, 13.377], [2.51, 14.708, 11.717], [11.015, 9.561, 1.592], [7.854, 1.676, 6.923], [14.547, 10.464, 2.234], [5.339, 14.564, 10.082], [5.202, 2.406, 7.114], [10.831, 11.617, 14.496], [13.761, 12.341, 11.497]]}}, "structure_relaxed_by_dft": {"cubic_cell_side_angstrom": 14.72, "positions_angstrom": {"Ge": [[14.335, 4.079, 12.501], [10.215, 6.651, 7.86], [13.385, 14.054, 1.594], [3.277, 6.245, 4.084], [12.631, 6.323, 6.022], [13.228, 2.667, 0.262], [4.758, 11.744, 4.603], [12.75, 0.116, 6.844], [8.237, 1.247, 11.16], [6.461, 3.648, 14.54], [9.831, 13.947, 2.589], [7.394, 8.54, 12.662], [1.356, 7.028, 7.079], [10.526, 7.66, 11.221], [0.151, 0.548, 4.747], [6.864, 6.061, 2.952], [4.538, 5.019, 12.545], [11.199, 0.182, 9.466], [7.796, 0.854, 4.371], [2.96, 13.73, 6.246], [5.127, 3.216, 4.634], [1.517, 5.432, 10.558], [7.967, 9.022, 9.169]], "Se": [[11.966, 13.077, 3.22], [5.603, 11.932, 2.39], [1.658, 11.221, 11.542], [0.6, 0.476, 2.421], [8.299, 13.229, 4.281], [4.1, 3.89, 14.605], [12.191, 4.217, 13.503], [10.061, 2.204, 9.948], [0.706, 9.113, 6.109], [9.471, 7.596, 13.324], [6.832, 11.038, 8.59], [0.578, 2.306, 13.814], [4.041, 7.342, 12.852], [10.541, 14.115, 7.274], [5.788, 1.45, 3.2], [5.33, 13.474, 6.133], [7.961, 4.844, 1.257], [7.464, 10.908, 12.638], [9.046, 1.776, 13.335], [1.071, 5.908, 12.875], [7.802, 13.715, 10.683], [10.068, 9.675, 10.047], [11.965, 0.652, 0.22], [5.55, 9.614, 5.245], [12.147, 8.034, 7.588], [12.511, 7.092, 3.728], [9.994, 5.699, 10.013], [10.749, 4.896, 6.343], [1.153, 9.295, 12.889], [1.489, 7.539, 9.431], [3.594, 6.466, 6.46], [11.69, 5.108, 2.842], [14.198, 13.243, 5.791], [1.28, 7.238, 3.306], [13.455, 0.738, 9.013], [14.702, 5.178, 6.449], [4.798, 7.124, 2.463], [9.62, 1.565, 2.974], [6.083, 2.146, 10.774], [4.49, 13.004, 13.841], [14.618, 14.619, 12.235], [2.605, 0.955, 9.377], [12.999, 1.902, 5.289], [2.151, 13.375, 8.47], [3.572, 4.229, 10.496], [2.26, 1.224, 5.654], [8.212, 7.722, 7.19], [8.511, 7.619, 3.658], [12.833, 7.308, 11.519], [6.681, 4.97, 5.023], [7.11, 1.349, 14.559], [2.378, 12.036, 4.653], [14.432, 3.908, 10.151], [5.8, 7.853, 14.296], [8.932, 12.928, 0.589], [6.551, 7.747, 10.587], [3.071, 3.906, 3.661], [6.902, 4.664, 12.402]], "Te": [[10.967, 13.109, 11.288], [4.892, 9.67, 7.676], [13.329, 11.408, 8.888], [1.202, 10.516, 8.269], [0.001, 12.262, 0.165], [4.932, 11.138, 12.191], [2.378, 9.431, 2.112], [3.267, 12.358, 1.312], [8.274, 9.575, 2.045], [13.847, 3.721, 2.539], [13.445, 8.867, 13.486], [2.535, 14.58, 11.684], [11.058, 9.514, 1.55], [7.843, 1.744, 6.84], [14.424, 10.382, 2.2], [5.298, 14.483, 10.018], [5.158, 2.366, 7.079], [10.836, 11.544, 14.379], [13.761, 12.169, 11.53]]}}, "run_times": ["melt and quench on a learned NEP in LAMMPS, and an anneal on PET-MAD-S 1.6, 6 runs (100 atoms): 954 to 1,214 s each on 4 vCPUs (AMD EPYC).", "r²SCAN+rVV10 relaxation in VASP, 6 runs (100 atoms): 484 to 1,536 s each on 16 vCPUs (AMD EPYC).", "r²SCAN response to a field in VASP, 3 runs (100 atoms): 3,259 to 3,468 s each on 16 vCPUs (AMD EPYC).", "r²SCAN+rVV10 force constants in VASP, 3 runs (100 atoms): 762 to 890 s each on 16 vCPUs (AMD EPYC).", "r²SCAN+rVV10 elastic constants in VASP, 6 runs (100 atoms): 907 to 2,455 s each on 16 vCPUs (AMD EPYC, Intel Xeon).", "HSE06 levels in VASP, 4 runs (100 atoms): 182 to 514 s each on 16 vCPUs (AMD EPYC).", "r²SCAN optical spectrum in VASP, 4 runs (100 atoms): 595 to 842 s each on 16 vCPUs (AMD EPYC).", "r²SCAN response to a field in VASP, with no result: 13,614 s on 16 vCPUs (AMD EPYC)."]}